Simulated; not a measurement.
{"formula": "CeTh5N6", "space_group": "C2/m", "property": "relaxed structure and formation energy", "method": {"name": "r²SCAN", "program": "our DFT code", "known_error": "On compounds other than oxides and halides in our tests, it missed measured formation enthalpies by 0.06 eV per atom and volumes by 1.6% on average. Its competing phases and elements may have used any of our builds. Put on one zero, their energies agreed within 0.13 meV per atom in nine of ten, but about one magnetic run in fifty ended in another state."}, "notes": ["A learned potential took the relaxation's first steps, and DFT finished it. No distortion of lower symmetry was looked for, except any that an order of spins or orbitals brings, so the crystal may be unstable against one.", "The values with spin–orbit coupling rest on a further run, with no atom moved and the spins started along c. All the others leave it out. In our tests on ThN and ThTe, the coupling raised the formation energy by 0.01 eV per atom in our DFT code, but by 0.06 and 0.03 in VASP.", "The hull is built from a list of measured and predicted phases of these elements, in the same method. Most of those were relaxed by a learned potential and then loosely by DFT, which in a few left the potential's cell as it was.", "In our tests the cohesive energies of Th to Cm missed by up to 1 eV per atom.", "The states at the Fermi level are averaged over about 0.1 eV.", "A label such as Th1 counts that element's sites, in the structure's order.", "The formation energy is relative to fcc Ce, fcc Th and N₂ molecules.", "Our list of phases has no other structure of this formula, so none was compared.", "r²SCAN leaves the 4f electron of trivalent Ce at the Fermi level, which can make an insulator a metal. A partly filled 4f shell has several states in r²SCAN, and a calculation can end in one that is up to 0.1 eV per atom above the lowest.", "Thorium has no stable isotope, so this crystal is radioactive.", "r²SCAN can give a metal moments that are too large, or that the real one lacks, and can choose the wrong order.", "The moment on Ce is the spin alone, without the orbital moment, which opposes the spin and is usually larger."], "caution": "Some of these results are doubtful; see the notes after them.", "structure": {"cell": {"a": 6.321, "b": 10.944, "c": 6.322, "beta": 109.44}, "sites": [["Ce", "2a", 0, 0, 0], ["Th", "2d", 0, 0.5, 0.5], ["Th", "4g", 0, 0.333, 0], ["Th", "4h", 0, 0.1652, 0.5], ["N", "4i", 0.2548, 0, 0.7487], ["N", "8j", 0.2536, 0.1692, 0.2527]], "relaxed_in": "r²SCAN", "before_relaxation": {"source": "a calculated one from the Alexandria database", "space_group": "C2/m", "cell": {"a": 6.32, "b": 10.945, "c": 6.32, "beta": 109.56}, "sites": [["Ce", "2a", 0, 0, 0], ["Th", "2d", 0, 0.5, 0.5], ["Th", "4g", 0, 0.3329, 0], ["Th", "4h", 0, 0.1657, 0.5], ["N", "4i", 0.2504, 0, 0.7502], ["N", "8j", 0.25, 0.1666, 0.2494]]}}, "values": {"formation_energy_eV_per_atom": -1.735, "energy_above_hull_meV_per_atom": 0, "cohesive_energy_eV_per_atom": 6.94, "band_gap_eV": 0.0, "states_at_fermi_level_per_eV_per_atom": 0.48, "unenhanced_sommerfeld_coefficient_mJ_per_K2_per_mol_of_atoms": 1.14, "density_g_per_cm3": 11.15, "volume_Å3_per_atom": 17.18, "magnetic_order": "antiferromagnetic", "kind_of_order_is_decided_in_this_method": false, "net_moment_μB_per_formula_unit": 0.0, "formation_energy_with_spin_orbit_eV_per_atom": -1.731, "band_gap_with_spin_orbit_eV": 0.0, "states_at_fermi_level_with_spin_orbit_per_eV_per_atom": 0.49, "dimensions_of_bonding": 3, "is_polar": false, "nearest_neighbours_Å": {"Th–N": 2.55, "Ce–N": 2.61}, "neighbours": {"Ce": "6 N (2 at 2.61 and 4 at 2.62 Å) and 12 Th (6 at 3.64 and 6 at 3.65 Å) [CeN₆ octahedron]", "Th1": "6 N (2 at 2.55 and 4 at 2.58 Å), 10 Th (4 at 3.64, 4 at 3.65 and 2 at 3.66 Å) and 2 Ce at 3.65 Å [ThN₆ octahedron]", "Th2": "6 N (2 at 2.57 and 4 at 2.58 Å), 3 Ce (1 at 3.64 and 2 at 3.65 Å) and 9 Th (7 at 3.65 and 2 at 3.66 Å) [ThN₆ octahedron]", "Th3": "6 N (2 at 2.56, 2 at 2.58 and 2 at 2.59 Å), 10 Th at 3.62 to 3.67 Å and 2 Ce at 3.64 Å [ThN₆ octahedron]", "N1": "5 Th (1 at 2.55, 2 at 2.57 and 2 at 2.58 Å) and 1 Ce at 2.61 Å", "N2": "5 Th (1 at 2.56, 3 at 2.58 and 1 at 2.59 Å) and 1 Ce at 2.62 Å"}, "lowest_mixture_of_other_formulas": [{"formula": "CeTh4N5", "space_group": "I4/m", "share_of_atoms": 0.833, "formation_energy_eV_per_atom": -1.736, "structure_is_from": "Alexandria"}, {"formula": "ThN", "space_group": "Fm-3m", "share_of_atoms": 0.167, "formation_energy_eV_per_atom": -1.728, "structure_is_from": "the Materials Project"}], "energy_above_that_mixture_meV_per_atom": -1}, "notes_on_the_results": {"notes": ["Through its 6 N, Ce shares edges with 12 Th, and corners with 6 Th. Through their 6 N, Th1 and Th3 each share edges with 2 Ce and 10 Th, and corners with 2 Ce and 4 Th (Th–N–Th 178°). Through its 6 N, Th2 shares edges with 3 Ce and 9 Th, and corners with 6 Th (Th–N–Th 178°).", "The relaxed crystal is itself among the listed phases, one from Alexandria.", "The magnetic order is undecided, since the lowest states are too close to rank with confidence."]}, "run_times": {"relaxation_and_ground_state": ["The learned potential PET-MAD, first guess at the structure, which DFT may not use (12 atoms): 13 s on 4 vCPUs (AMD EPYC).", "Our DFT code, r²SCAN single point, 2 runs (12 atoms): 10 s (180 k-points, light settings) and 12 s (60 k-points, spin-polarised) on 4 vCPUs (AMD EPYC).", "Our DFT code, r²SCAN single point, 11 runs (spin-polarised): from 8 s (12 atoms, 180 k-points, light settings) to 59 s (24 atoms, 256 k-points) on 16 vCPUs (AMD EPYC), summing to 3.2 min.", "Our DFT code, r²SCAN relaxation, 3 runs (spin-polarised): from 17 s (12 atoms, 192 k-points, 5 steps) to 2.7 min (24 atoms, 256 k-points, 4 steps) on 16 vCPUs, summing to 3.5 min.", "Our DFT code, r²SCAN single point with band energies (24 atoms, 256 k-points, bands at 180 k-points, spin-polarised): 74 s on 16 vCPUs (AMD EPYC).", "Our DFT code, r²SCAN single point with density of states (24 atoms, 54 k-points, 432-point k-mesh for the density of states, spin-polarised): 53 s on 16 vCPUs (Intel Xeon).", "Our DFT code, r²SCAN+SOC single point with density of states (24 atoms, 54 k-points, 432-point k-mesh for the density of states): 2.0 min on 16 vCPUs (AMD EPYC).", "Together these used 2.9 vCPU-hours."]}}